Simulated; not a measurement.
{"title": "NH₂* → NH* + H*, at two bonded surface atoms (Al–NH₂ and N–H) on AlN(10-10)", "sort": "decomposition of an adsorbed fragment", "process": "epitaxy on AlN from the vapour, or its doping, pretreatment or contamination", "equation": "NH₂* → NH* + H*", "surface": "AlN(10-10): the unreconstructed m-plane. It is clean but for the reacting site. The site is two bonded surface atoms (Al and N), of which the first bears NH₂ and the second H. In the equation, * marks a group on the surface.", "series": [{"series": "decomposition of an adsorbed fragment, as the crystal changes (reaction: NH₂* → NH* + H*; face: (10-10); cover of the other sites: none; site: two bonded surface atoms; other atom's group: H)", "what_changes": "the crystal", "here": "AlN, at two bonded surface atoms (Al–NH₂ and N–H)"}, {"series": "decomposition of an adsorbed fragment, as the reaction changes (crystal: AlN; face: (10-10); cover of the other sites: none; site: two bonded surface atoms; other atom's group: H)", "what_changes": "the reaction", "here": "NH₂* → NH* + H*, at two bonded surface atoms (Al–NH₂ and N–H)"}, {"series": "decomposition of an adsorbed fragment, as the face changes (reaction: NH₂* → NH* + H*; crystal: AlN; cover of the other sites: none; other atom's group: H; at two bonded surface atoms (Al–NH₂ and N–H))", "what_changes": "the face", "here": "(10-10)"}], "method": {"slab": "The slab has 6 atomic layers, and was built at the bulk's r²SCAN+rVV10 lattice constants. Its lowest two layers are held, as is the underside's ending of H. The top's reconstruction and cover were chosen, and weren't tested against others. For this record DFT relaxed all but the 48 held atoms of the slab's 116 (Al₄₈N₄₉H₁₉), in a periodic cell of 12.42 by 9.95 Å at 90° (1.23 nm²) that is 22.5 Å high.", "dft": "Plane-wave PAW DFT in our DFT code, with a cutoff of 510 eV (around which the plane waves fade out), a 2×2 mesh of k-points shifted from Γ by 0.5 and 0.5 of a step, Gaussian smearing of 0.02 eV and a dipole correction. Structures were converged on r²SCAN+rVV10's own forces, to 0.03 eV/Å unless a doubt says otherwise, by our optimiser, in which a learned potential only chooses the next point. Each energy is then a single point with a search for lower electronic states, magnetic ones included. The values in HSE06-D3(BJ), rev-vdW-DF2, RPBE and ωB97M-V are such single points on r²SCAN+rVV10's structures, and not those methods' own minima or saddles. RPBE has no dispersion term, so can put a state that dispersion binds, as it does a large adsorbed molecule, far too high.", "search": "Paths were searched with the potential PET-MAD (PET-MAD-S 1.6, learned from r²SCAN without spin), with D3(BJ) added. From 24 choices of reacting atoms it relaxed 97 poses with the bonds half made, tried to climb from 16 of them to saddles, and drove the bonds from 10 other starts, and found 18 paths, repeats included. The choices were of these sorts: the group's H moves to a surface N atom that is three or more bonds from its site, and its N atom bonds to a surface N atom that is bonded to its site; the group's H moves to a surface N atom that is three or more bonds from its site, and its N atom bonds to a surface Al atom that is two bonds from its site; the group's H moves to a surface N atom that is three or more bonds from its site, and its N atom bonds to a surface N atom that is three or more bonds from its site; the group's H moves to a surface Al atom that is two bonds from its site, and its N atom bonds to a surface N atom that is bonded to its site; the group's H moves to a surface Al atom that is two bonds from its site, and its N atom bonds to a surface N atom that is three or more bonds from its site; the group's H moves to a surface Al atom that is two bonds from its site, and its N atom bonds to a surface Al atom that is two bonds from its site. 2 of the lowest paths were then tried in DFT. The record gives one that runs downhill from the gas if there is one, and otherwise the lowest, preferring those without side reactions. Each saddle has a negative curvature in DFT, and was followed down on both sides. A lower path, or another reaction altogether, may exist. For the product, DFT also began from a like step's form, with this step's elements put in and relaxed on a learned potential.", "zero_point_terms": "They are harmonic, from the vibrations of 12 atoms at and around the reacting bonds, with all the others held. Each is for r²SCAN+rVV10's own states, and needn't suit a method whose value is between others.", "warnings": "The optimiser's points go through the program's interface for dynamics, which can warn of a trajectory's energy whenever the search jumps to an unrelated structure. A real change of electronic state at a given structure shows against its single point, and is then listed as a doubt."}, "known_errors": ["This sort of step missed our check against measurements. Against a barrier that we estimated from the measured lifetime of SiH₃ on Si(001) and an assumed prefactor, with zero-point terms added and the lowest of our mechanisms, r²SCAN+rVV10 was 0.34 eV too low (36% of its size). On the same structures the error was 0.34 eV (37%) in HSE06-D3(BJ), 0.53 eV (56%) in rev-vdW-DF2, 0.40 eV (43%) in RPBE.", "In 94 random steps of this kind, a second search with two to four times the tries found a path more than 0.1 eV lower, or one with no barrier, in 6, where barriers averaged 1.0 eV. Six slower ones hadn't ended, and neither search can find a mechanism that wasn't among its routes.", "On our structures, mostly of non-metals, VASP's single points repeated 133 of r²SCAN+rVV10's barriers to 0.008 eV on average (1% of their mean size), and 159 reaction energies to 0.012 eV (1%). A finer k-mesh moved such values by under 0.01 eV on average (under 1%), and by 0.17 eV at most.", "Energies are electronic ones, extrapolated to no smearing, with no zero-point, thermal or entropy terms and no spin–orbit coupling. They hold for this slab and coverage, and the slab's size wasn't varied for this case."], "doubts": ["Some of these results are doubtful; see the notes after them."], "reacting_bonds": {"site_and_mechanism": "the group's H moves to a surface N atom that is three or more bonds from its site, and its N atom bonds to a surface Al atom that is two bonds from its site", "bonds_to_form": ["H116–N13", "N114–Al1"], "bonds_to_break": ["N114–H116"]}, "outcome": "Two saddles were found on the path.", "values": [{"quantity": "barrier", "definition": "The energy of saddle 2 less that of the surface before the step. It's the path's largest rise from a minimum to a later saddle. The path itself starts 0.23 eV above the latter, and no barrier between those two was calculated.", "eV": {"r²SCAN+rVV10": 1.55, "HSE06-D3(BJ)": 1.59, "rev-vdW-DF2": 1.41, "RPBE": 1.43, "ωB97M-V": 1.71}, "agreement": "The slab's 4 methods with dispersion span 0.30 eV, or 19% of r²SCAN+rVV10's value.", "zero_point_term_to_add_eV": {"r²SCAN+rVV10": -0.15}}, {"quantity": "reverse barrier", "definition": "The energy of saddle 2 less that of the path's end. It's the largest such rise on the way back from the path's end.", "eV": {"r²SCAN+rVV10": 0.84, "HSE06-D3(BJ)": 0.88, "rev-vdW-DF2": 0.73, "RPBE": 0.75, "ωB97M-V": 0.99}, "agreement": "The slab's 4 methods with dispersion span 0.26 eV, or 31% of r²SCAN+rVV10's value.", "zero_point_term_to_add_eV": {"r²SCAN+rVV10": -0.11}}, {"quantity": "reaction energy", "definition": "The energy of the path's end less that of the surface before the step. It's negative where the step releases energy. The product is the minimum in which this path ends, and may not be the lowest.", "eV": {"r²SCAN+rVV10": 0.72, "HSE06-D3(BJ)": 0.71, "rev-vdW-DF2": 0.68, "RPBE": 0.68, "ωB97M-V": 0.72}, "agreement": "The slab's 4 methods with dispersion agree on the sign, and span 0.04 eV, or 6% of r²SCAN+rVV10's value. RPBE, without dispersion, has the same sign as r²SCAN+rVV10.", "zero_point_term_to_add_eV": {"r²SCAN+rVV10": -0.05}}, {"quantity": "reaction energy to the lowest product found", "definition": "The same equation's energy, to the lowest product found, which DFT relaxed from a form that this or a like step had reached. This case's series take this value. In it N5 is bonded to H116, Al26, Al25 and Al1; N114 is bonded to H115, Al2 and Al1; H116 is bonded to N5.", "eV": {"r²SCAN+rVV10": 0.53, "HSE06-D3(BJ)": 0.51, "rev-vdW-DF2": 0.51, "RPBE": 0.53, "ωB97M-V": 0.51}, "agreement": "The slab's 4 methods with dispersion agree on the sign, and span 0.02 eV, or 4% of r²SCAN+rVV10's value. RPBE, without dispersion, has the same sign as r²SCAN+rVV10."}], "rate_constants": {"about": "log₁₀ of rates in s⁻¹ over one saddle at one site, by harmonic transition-state theory. Each takes its method's energies, and r²SCAN+rVV10's quantum vibrations of the atoms that the zero-point terms cover, with those under 50 cm⁻¹ raised to that. The spread is that of the methods with dispersion. It isn't the whole error, since tunnelling, other paths, anharmonic motion and the other atoms' entropy are left out. None is given where a barrier is too low for the theory, or from a molecule that the method binds by under 3kT. They haven't been checked against measurements, and aren't rates of growth or etching.", "tables": [{"of": "From the surface before the step over saddle 2.", "rates": [{"celsius": 1100, "log10_per_second": {"r²SCAN+rVV10": 7.8, "HSE06-D3(BJ)": 7.6, "rev-vdW-DF2": 8.3, "RPBE": 8.2, "ωB97M-V": 7.2}, "spread_in_decades": 1.1}, {"celsius": 1350, "log10_per_second": {"r²SCAN+rVV10": 8.6, "HSE06-D3(BJ)": 8.5, "rev-vdW-DF2": 9.0, "RPBE": 9.0, "ωB97M-V": 8.1}, "spread_in_decades": 0.9}, {"celsius": 1600, "log10_per_second": {"r²SCAN+rVV10": 9.2, "HSE06-D3(BJ)": 9.1, "rev-vdW-DF2": 9.6, "RPBE": 9.5, "ωB97M-V": 8.8}, "spread_in_decades": 0.8}]}, {"of": "Backwards from the path's end over saddle 2.", "rates": [{"celsius": 1100, "log10_per_second": {"r²SCAN+rVV10": 10.1, "HSE06-D3(BJ)": 10.0, "rev-vdW-DF2": 10.5, "RPBE": 10.4, "ωB97M-V": 9.5}, "spread_in_decades": 1.0}, {"celsius": 1350, "log10_per_second": {"r²SCAN+rVV10": 10.5, "HSE06-D3(BJ)": 10.4, "rev-vdW-DF2": 10.9, "RPBE": 10.8, "ωB97M-V": 10.1}, "spread_in_decades": 0.8}, {"celsius": 1600, "log10_per_second": {"r²SCAN+rVV10": 10.9, "HSE06-D3(BJ)": 10.8, "rev-vdW-DF2": 11.1, "RPBE": 11.1, "ωB97M-V": 10.5}, "spread_in_decades": 0.6}]}]}, "states": {"about": "All of these are r²SCAN+rVV10's, unless a key names another method. An atom's number is its place in the cell, and a bonded neighbour is any atom within about 1.3 times the sum of the covalent radii, which at a saddle can be a mere contact. Energies count from the surface before the step, with any arriving gas far away. An imaginary wavenumber is from DFT's curvature along a direction that the optimiser's model gave, so its size is a lower limit. Stiff vibrations are the harmonic ones above 1300 cm⁻¹, of the atoms around the reacting bonds alone. A slab's gap and edges are those of the whole thin slab at its k-points, surface states and underside included, so they aren't the material's own. Those points omit Γ, so they can overstate even the slab's gap, and serve only to compare states. The dipole is the whole cell's, and is positive where its positive end is on top.", "in_order": [{"state": "the surface before the step", "is": "a minimum", "energy_eV": 0.0, "lengths_Å": {"H116–N13": 3.01, "N114–Al1": 2.07, "N114–H116": 1.02}, "stiff_vibrations_per_cm": [1575, 3433, 3532], "bonded_neighbours_Å": {"Al1": "N5 1.81, N22 1.88, N21 1.95, N114 2.07", "N13": "Al9 1.76, Al17 1.83, Al18 1.84", "N114": "H115 1.02, H116 1.02, Al2 1.99, Al1 2.07", "H116": "N114 1.02"}, "bader_charges_e": {"Al1": 2.48, "N13": -2.42, "N114": -1.58, "H116": 0.39}, "gap_eV": {"r²SCAN+rVV10": 3.1, "HSE06-D3(BJ)": 3.82}, "band_edges_from_the_vacuum_eV": {"r²SCAN+rVV10": {"highest_filled": -5.1, "lowest_empty": -2.01}, "HSE06-D3(BJ)": {"highest_filled": -5.59, "lowest_empty": -1.77}}, "dipole_e_Å": 1.31}, {"state": "the path's start", "is": "a minimum", "energy_eV": 0.23, "lengths_Å": {"H116–N13": 4.04, "N114–Al1": 3.6, "N114–H116": 1.01}}, {"state": "saddle 1", "is": "a saddle", "energy_eV": 0.26, "lengths_Å": {"H116–N13": 3.59, "N114–Al1": 3.01, "N114–H116": 1.01}, "angles_deg": {"N114–H116–N13": 108, "H116–N114–Al1": 109}, "imaginary_wavenumber_per_cm": 88, "stiff_vibrations_per_cm": [1567, 3518, 3604], "bonded_neighbours_Å": {"Al1": "N5 1.78, N22 1.83, N21 1.88", "N13": "Al9 1.76, Al17 1.83, Al18 1.83", "N114": "H115 1.01, H116 1.01, Al2 1.83", "H116": "N114 1.01"}, "bader_charges_e": {"Al1": 2.44, "N13": -2.42, "N114": -1.54, "H116": 0.38}, "gap_eV": {"r²SCAN+rVV10": 3.32, "HSE06-D3(BJ)": 4.06}, "dipole_e_Å": 1.1}, {"state": "intermediate 1", "is": "a minimum", "energy_eV": 0.0, "lengths_Å": {"H116–N13": 3.01, "N114–Al1": 2.07, "N114–H116": 1.02}}, {"state": "saddle 2", "is": "a saddle", "energy_eV": 1.55, "lengths_Å": {"H116–N13": 1.33, "N114–Al1": 1.92, "N114–H116": 1.5}, "angles_deg": {"N114–H116–N13": 159, "H116–N114–Al1": 87}, "imaginary_wavenumber_per_cm": 1507, "stiff_vibrations_per_cm": [1316, 1556, 3497], "bonded_neighbours_Å": {"Al1": "N5 1.82, N114 1.92, N22 1.92, N21 1.95", "N13": "H116 1.33, Al9 1.82, Al18 1.90, Al17 1.91", "N114": "H115 1.02, Al1 1.92, Al2 2.03", "H116": "N13 1.33"}, "bader_charges_e": {"Al1": 2.48, "N13": -2.26, "N114": -1.78, "H116": 0.44}, "gap_eV": {"r²SCAN+rVV10": 2.86, "HSE06-D3(BJ)": 3.58}, "dipole_e_Å": 1.16}, {"state": "the path's end", "is": "a minimum", "energy_eV": 0.72, "lengths_Å": {"H116–N13": 1.02, "N114–Al1": 1.88, "N114–H116": 2.88}, "stiff_vibrations_per_cm": [3418, 3547], "bonded_neighbours_Å": {"Al1": "N5 1.85, N114 1.88, N22 1.92, N21 2.04", "N13": "H116 1.02, Al9 1.84, Al17 1.93, Al18 1.95", "N114": "H115 1.01, Al2 1.87, Al1 1.88", "H116": "N13 1.02"}, "bader_charges_e": {"Al1": 2.48, "N13": -2.08, "N114": -1.93, "H116": 0.4}, "gap_eV": {"r²SCAN+rVV10": 2.21, "HSE06-D3(BJ)": 3.01}, "dipole_e_Å": 1.08}]}, "structures": {"about": "Positions in Å of the reacting groups and the atoms that hold them, with the vacuum along +z. The slab is periodic in its plane, so two bonded atoms may be printed a cell apart. The minima and saddles are r²SCAN+rVV10's.", "the path's start": "Al1 1.59 2.57 13.56; Al2 4.64 2.42 13.84; N5 1.56 4.34 13.74; Al9 1.55 -2.38 13.52; N13 1.56 -0.63 13.72; Al17 0.00 -0.04 12.96; Al18 3.10 -0.02 12.94; N21 0.01 1.86 12.90; N22 3.12 1.87 12.85; N114 4.50 2.01 15.59; H115 4.66 2.62 16.37; H116 4.51 1.05 15.90", "saddle 1": "Al1 1.63 2.56 13.62; Al2 4.58 2.42 13.82; N5 1.57 4.33 13.74; Al9 1.56 -2.38 13.52; N13 1.56 -0.63 13.72; Al17 0.01 -0.04 12.97; Al18 3.09 -0.02 12.92; N21 0.03 1.86 12.92; N22 3.11 1.86 12.79; N114 3.94 2.07 15.49; H115 4.10 2.64 16.31; H116 3.92 1.10 15.79", "saddle 2": "Al1 1.70 2.52 13.77; Al2 4.37 2.27 13.84; N5 1.57 4.34 13.74; Al9 1.59 -2.34 13.56; N13 1.64 -0.55 13.83; Al17 0.01 0.00 13.00; Al18 3.14 0.00 12.80; N21 0.04 1.88 12.96; N22 3.06 1.85 12.61; N114 2.84 1.65 15.03; H115 2.79 1.71 16.05; H116 2.19 0.37 14.62", "the path's end": "Al1 1.79 2.60 13.89; Al2 4.41 2.39 13.87; N5 1.57 4.43 13.71; Al9 1.56 -2.55 13.51; N13 1.57 -0.72 13.77; Al17 -0.03 0.00 12.96; Al18 3.14 0.02 12.87; N21 0.09 1.88 13.01; N22 3.07 1.86 12.68; N114 3.08 2.13 15.16; H115 3.09 2.37 16.14; H116 1.69 -0.36 14.71"}, "notes_on_the_results": {"doubts": ["As relaxed, the surface differs from the surface as it was built and described: it has gained 1 Al–N bond.", "The search met a form of the surface 0.23 eV below the one that it began from, and energies count from the lower. A state that doesn't share that form may be too high by about as much."]}, "run_times": ["relaxations with the learned potential PET-MAD and D3(BJ) (116 atoms): 75 s on 8 vCPUs (Intel Xeon).", "search for the step's paths with the learned potential PET-MAD and D3(BJ) (116 atoms): 2,375 s on 16 vCPUs (AMD EPYC).", "r²SCAN+rVV10 relaxation in our DFT code, with the learned potential PET-MAD choosing the steps, 5 runs (116 atoms): 46 to 151 s each on 16 vCPUs (AMD EPYC, AMD EPYC 9755, Intel Xeon).", "r²SCAN+rVV10 single point in our DFT code, with a search for lower electronic states, 10 runs (116 atoms): 67 to 297 s each on 16 vCPUs (AMD EPYC, AMD EPYC 9755, Intel Xeon).", "r²SCAN+rVV10 search for saddles and their ends in our DFT code, with the learned potential PET-MAD choosing the steps (116 atoms): 1,221 s on 16 vCPUs (Intel Xeon).", "rev-vdW-DF2 single point in our DFT code, with a search for lower electronic states, 2 runs (116 atoms): 86 to 112 s each on 16 vCPUs (AMD EPYC 9755, Intel Xeon).", "RPBE single point in our DFT code, with a search for lower electronic states, 2 runs (116 atoms): 46 to 73 s each on 16 vCPUs (AMD EPYC 9755, Intel Xeon).", "HSE06-D3(BJ) single point in our DFT code, with a search for lower electronic states (116 atoms): 16 s on one H100.", "ωB97M-V single point in our DFT code, with a search for lower electronic states (116 atoms): 40 s on one H100.", "HSE06-D3(BJ) single point in our DFT code, with a search for lower electronic states (116 atoms): 611 s on 16 vCPUs (Intel Xeon).", "ωB97M-V single point in our DFT code, with a search for lower electronic states (116 atoms): 1,088 s on 16 vCPUs (AMD EPYC).", "rev-vdW-DF2 single points on 3 structures in our DFT code, with a search for lower electronic states (116 atoms): 145 s on 16 vCPUs (AMD EPYC).", "RPBE single points on 3 structures in our DFT code, with a search for lower electronic states (116 atoms): 104 s on 16 vCPUs (AMD EPYC).", "HSE06-D3(BJ) single points on 3 structures in our DFT code, with a search for lower electronic states (116 atoms): 59 s on one H100.", "ωB97M-V single points on 3 structures in our DFT code, with a search for lower electronic states (116 atoms): 109 s on one H100.", "r²SCAN+rVV10 force constants by finite differences in our DFT code, 4 runs (116 atoms): 421 to 736 s each on 16 vCPUs (AMD EPYC).", "search for the lowest product with the learned potential PET-MAD and D3(BJ) (116 atoms): 324 s on 16 vCPUs (AMD EPYC)."]}